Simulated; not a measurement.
{"formula": "Mg2RhPt3Si4", "space_group": "P-4m2", "property": "plasma frequency and Fermi velocity", "method": {"name": "r²SCAN", "program": "The DFT code and BoltzTraP2 26.3.1", "known_error": "In our tests on 28 metals, its plasma frequencies missed the measured ones by 13% in the median and were mostly too high, most of all in the magnets Fe and FeSn, at 1.7 and 2.6 times the measured."}, "notes": ["BoltzTraP2 interpolated the bands from 315 irreducible k-points. The sums over the Fermi surface are at 300 K, without spin–orbit coupling. The plasma frequency is Drude's, unscreened. All electrons are taken to have one mean free path λ, which isn't calculated. Correlations that make electrons heavier are left out."], "values": {"plasma_frequency_eV": 4.63, "rms_fermi_velocity_1e5_m_per_s": 6.43, "resistivity_times_mean_free_path_1e-16_ohm_m2": 15.5, "lowest_plasma_frequency_eV": 3.25, "highest_plasma_frequency_eV": 5.18, "resistivity_times_mean_free_path_along_best_axis_1e-16_ohm_m2": 12.2, "resistivity_times_mean_free_path_along_worst_axis_1e-16_ohm_m2": 33.4}, "structure": {"cell": {"a": 3.923, "c": 10.406}, "sites": [["Mg", "2g", 0, 0.5, 0.244], ["Rh", "1a", 0, 0, 0], ["Pt", "1b", 0.5, 0.5, 0], ["Pt", "2g", 0, 0.5, 0.6391], ["Si", "1c", 0.5, 0.5, 0.5], ["Si", "1d", 0, 0, 0.5], ["Si", "2g", 0, 0.5, 0.8656]], "relaxed_in": "r²SCAN", "starting_structure": "a calculated one from the Alexandria database"}, "ground_state": {"method": "r²SCAN", "program": "dft", "energy_above_hull_meV_per_atom": 86, "magnetic_order": "none"}, "notes_on_the_results": {"notes": ["The plasma frequency is 5.18 eV in the ab plane and 3.25 along c, with a root mean square of 4.63. On their own k-mesh, these sums have 0.32 states per eV and atom at the Fermi level.", "The resistivity times λ is 12.2 × 10⁻¹⁶ Ω m² in the ab plane and 33.4 along c, with a harmonic mean of 15.5."]}, "run_times": {"this_property": ["r²SCAN single point with band energies (10 atoms, 294 k-points, bands at 56 k-points): 20 s on 4 vCPUs (AMD EPYC).", "r²SCAN single point with band energies, 4 runs (10 atoms, 294 k-points): from 10 s (bands at 315 k-points) to 43 s (bands at 320 k-points) on 16 vCPUs, summing to 89 s.", "BoltzTraP2, band interpolation and Boltzmann transport, 3 runs (10 atoms, 6 bands): from 6 s (56 irreducible k-points) to 10 s (315 irreducible k-points) on 4 vCPUs (AMD EPYC), summing to 24 s.", "Together these used 27 vCPU-minutes."]}}